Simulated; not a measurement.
{"formula": "PtRhO4", "space_group": "I4_1md", "property": "relaxed structure and formation energy", "method": {"name": "r²SCAN", "program": "our DFT code", "known_error": "On oxides and halides in our tests, it missed measured formation enthalpies by 0.07 eV per atom and volumes by 1% on average. Its competing phases and elements may have used any of our builds. Put on one zero, their energies agreed within 0.13 meV per atom in nine of ten, but about one magnetic run in fifty ended in another state."}, "notes": ["A learned potential took the relaxation's first steps, and DFT finished it. No distortion of lower symmetry was looked for, except any that an order of spins or orbitals brings, so the crystal may be unstable against one.", "The values with spin–orbit coupling rest on a further run, with no atom moved and the spins started along c. All the others leave it out. In our tests on six compounds, our DFT code and VASP differed by 0.01 eV per atom on average in the coupling's effect on the formation energy.", "The hull is built from a list of measured and predicted phases of these elements, in the same method. Most of those were relaxed by a learned potential and then loosely by DFT, which in a few left the potential's cell as it was.", "In our tests the cohesive energies of 22 transition metals missed by 0.4 eV per atom on average, and a compound carries its elements' errors in proportion.", "The states at the Fermi level are averaged over about 0.1 eV.", "A label such as O1 counts that element's sites, in the structure's order.", "The formation energy is relative to fcc Pt, fcc Rh and O₂ molecules.", "Without a U, r²SCAN can turn an insulating oxide or halide with moments into a metal.", "The magnetic orders were compared without spin–orbit coupling, which is strong on Rh, and can change which is lowest.", "r²SCAN can give a metal moments that are too large, or that the real one lacks, and can choose the wrong order."], "caution": "Some of these results are doubtful; see the notes after them.", "structure": {"cell": {"a": 6.384, "c": 6.258}, "sites": [["Pt", "4a", 0, 0, 0], ["Rh", "4a", 0, 0, 0.4955], ["O", "8b", 0, 0.3062, 0.4987], ["O", "8b", 0, 0.3089, 0.9974]], "relaxed_in": "r²SCAN", "before_relaxation": {"source": "a calculated one from the Alexandria database", "space_group": "I4_1md", "cell": {"a": 6.471, "c": 6.362}, "sites": [["Pt", "4a", 0, 0, 0], ["Rh", "4a", 0, 0, 0.4954], ["O", "8b", 0, 0.3068, 0.4988], ["O", "8b", 0, 0.3094, 0.9971]]}}, "values": {"formation_energy_eV_per_atom": -0.78, "energy_above_hull_meV_per_atom": 11, "cohesive_energy_eV_per_atom": 4.53, "band_gap_eV": 0.0, "states_at_fermi_level_per_eV_per_atom": 0.37, "unenhanced_sommerfeld_coefficient_mJ_per_K2_per_mol_of_atoms": 0.86, "density_g_per_cm3": 9.43, "volume_Å3_per_atom": 10.63, "magnetic_order": "ferromagnetic", "kind_of_order_is_decided_in_this_method": false, "net_moment_μB_per_formula_unit": 0.86, "formation_energy_with_spin_orbit_eV_per_atom": -0.799, "band_gap_with_spin_orbit_eV": 0.0, "states_at_fermi_level_with_spin_orbit_per_eV_per_atom": 0.37, "dimensions_of_bonding": 3, "is_polar": true, "nearest_neighbours_Å": {"Rh–O": 1.96, "Pt–O": 1.97}, "neighbours": {"Pt": "6 O (2 at 1.97, 2 at 1.99 and 2 at 2.00 Å) [PtO₆ octahedron, angles 75 to 104°]", "Rh": "6 O (2 at 1.96, 2 at 1.98 and 2 at 1.99 Å) [RhO₆ octahedron, angles 75 to 104°]", "O1": "2 Rh at 1.96 and 1.98 Å and 1 Pt at 1.99 Å", "O2": "2 Pt at 1.97 and 2.00 Å and 1 Rh at 1.99 Å"}, "shortest_distances_of_other_pairs_Å": {"Pt–Rh": 3.1, "Pt–Pt": 3.55, "Rh–Rh": 3.55}, "lowest_mixture_of_other_formulas": [{"formula": "PtO2", "space_group": "Pnnm", "share_of_atoms": 0.5, "formation_energy_eV_per_atom": -0.625, "structure_is_from": "the Materials Project"}, {"formula": "RhO2", "space_group": "P4_2/mnm", "share_of_atoms": 0.5, "formation_energy_eV_per_atom": -0.956, "structure_is_from": "the Materials Project"}], "energy_above_that_mixture_meV_per_atom": 11}, "notes_on_the_results": {"notes": ["Through its 6 O, Pt shares edges with 2 Rh, and corners with 4 Pt (Pt–O–Pt 127°) and 4 Rh. Through its 6 O, Rh shares edges with 2 Pt, and corners with 4 Pt and 4 Rh (Rh–O–Rh 129°).", "Another structure of this formula, one from Alexandria in space group P2_1/c, lies 3 meV per atom below the crystal, which counts as a tie, and has nearly the same volume.", "The magnetic order is undecided, since the lowest states are too close to rank with confidence."]}, "run_times": {"relaxation_and_ground_state": ["The learned potential PET-MAD, first guess at the structure, which DFT may not use (12 atoms): 16 s on 4 vCPUs (AMD EPYC).", "Our DFT code, r²SCAN single point, 6 runs (12 atoms): from 12 s (192 k-points, light settings) to 39 s (192 k-points, spin-polarised, light settings) on 4 vCPUs (Intel Xeon), summing to 1.9 min.", "Our DFT code, r²SCAN single point, 6 runs (spin-polarised): from 14 s (24 atoms, 108 k-points, light settings) to 44 s (24 atoms, 384 k-points) on 16 vCPUs, summing to 2.3 min.", "Our DFT code, r²SCAN relaxation, 2 runs (spin-polarised, 5 steps): 14 s (12 atoms, 7×7×7 k-mesh) and 67 s (24 atoms, 384 k-points) on 16 vCPUs (AMD EPYC).", "Our DFT code, r²SCAN single point (12 atoms, 192 k-points, spin-polarised, light settings): 93 s on 4 vCPUs (Intel Xeon).", "Our DFT code, r²SCAN single point with band energies (12 atoms, 768 k-points, bands at 163 k-points, spin-polarised): 29 s on 16 vCPUs (AMD EPYC).", "Our DFT code, r²SCAN single point with density of states (12 atoms, 192 k-points, 1,536-point k-mesh for the density of states, spin-polarised): 52 s on 16 vCPUs (Intel Xeon).", "Our DFT code, r²SCAN+SOC single point with density of states (12 atoms, 192 k-points, 1,536-point k-mesh for the density of states): 40 s on 16 vCPUs (AMD EPYC).", "Together these used 1.8 vCPU-hours."]}}